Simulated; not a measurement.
{"formula": "Sr2Cr2O7", "space_group": "P-1", "property": "refractive index and optical absorption", "method": {"name": "r²SCAN+U by independent particles, moved to HSE06's gap, without excitons, local fields, phonons or spin–orbit coupling", "program": "dft", "known_error": "We have no test on magnets, and in our tests on 54 other crystals with direct gaps over 1.2 eV, it missed the refractive index measured below the gap by 3% on average."}, "notes": ["HSE06 can hold up moments and open a false gap in a compound that is really a metal, as many with one d electron or a mixed valence are.", "The onsets share the error of HSE06's gap. In our tests on 44 magnetic insulators of 3d metals, HSE06 missed the measured gap, mostly an edge of absorption, by 0.7 eV on average, and was usually too wide.", "Coordinates of k are in the reciprocal axes of the conventional cell.", "The remaining notes are on the crystal's structure and ground state.", "r²SCAN+U can choose the wrong magnetic order, or give one to a crystal that really has none."], "caution": "Some of these results are doubtful; see the notes after them.", "structure": {"cell": {"a": 7.035, "b": 7.061, "c": 12.889, "alpha": 81.27, "beta": 86.05, "gamma": 89.52}, "sites": [["Sr", "2i", 0.0764, 0.3531, 0.1581], ["Sr", "2i", 0.2256, 0.7539, 0.342], ["Sr", "2i", 0.3408, 0.2731, 0.858], ["Sr", "2i", 0.3625, 0.8818, 0.6376], ["Cr", "2i", 0.1497, 0.8209, 0.0828], ["Cr", "2i", 0.17, 0.2057, 0.4093], ["Cr", "2i", 0.233, 0.402, 0.6079], ["Cr", "2i", 0.4393, 0.7903, 0.8892], ["O", "2i", 0.0124, 0.3195, 0.9561], ["O", "2i", -0.0003, 0.8745, 0.656], ["O", "2i", 0.0636, 0.9781, 0.1547], ["O", "2i", 0.0783, 0.4195, 0.7137], ["O", "2i", 0.0861, 0.2851, 0.5298], ["O", "2i", 0.297, 0.6562, 0.829], ["O", "2i", 0.2979, 0.9275, 0.9713], ["O", "2i", 0.2963, 0.6116, 0.5409], ["O", "2i", 0.305, 0.3712, 0.3377], ["O", "2i", 0.2976, 0.6724, 0.1571], ["O", "2i", 0.3133, 0.015, 0.4474], ["O", "2i", 0.3836, 0.3155, 0.0475], ["O", "2i", 0.4048, 0.2545, 0.6544], ["O", "2i", 0.5221, 0.9681, 0.7945]], "relaxed_in": "r²SCAN+U (U = 1 eV on Cr)", "starting_structure": "a calculated one from the Materials Project"}, "values": {"refractive_index_at_long_wavelengths": 2.02, "electronic_permittivity": 4.09, "refractive_index_at_589_nm": 2.2, "refractive_index_at_589_nm_by_polarisation": {"at 30° from b": 2.13, "at 8° from a": 2.18, "at 23° from c": 2.29}, "birefringence_at_long_wavelengths": 0.05, "birefringence_at_589_nm": 0.168, "abbe_number": null, "onset_of_direct_absorption_at_1_per_μm_eV": 2.3, "onset_above_band_gap_eV": 0.07, "onset_of_direct_absorption_at_10_per_μm_eV": 2.48, "direct_absorption_at_589_nm_per_μm": 0, "efficiency_of_an_ideal_solar_cell_0.5_μm_thick_by_direct_absorption_percent": 14.0}, "ground_state": {"method": "r²SCAN+U", "program": "dft", "energy_above_hull_meV_per_atom": 70, "magnetic_order": "ferromagnetic", "kind_of_order_is_decided_in_this_method": false}, "notes_on_the_results": {"notes": ["Every transition is moved up by 1.67 eV, which makes the least direct gap 2.30 eV, as in HSE06. The band gap in HSE06 is 2.22 eV, and without phonons nothing is absorbed between the two.", "The transition across r²SCAN+U's least direct gap, at a point near k = (0.34, −0.19, 0.18), is forbidden or nearly so: its Kane energy 2|p|²/m is under 0.01 eV. No transition at that point up to 3.0 eV higher has a mean Kane energy of 1 eV.", "The polarisations' onsets lie close together: their spread, from where one reaches 1 per μm to where all do, is 0.03 eV.", "Up to 9 eV, the mean ε₂, smoothed by 0.1 eV, has peaks of 1.8 at 2.6 eV and 1.0 at 3.8 eV.", "The mean index rises by 0.0437 from 656 to 486 nm, for an Abbe number of 27.5, which doesn't count, since the crystal absorbs at or near those wavelengths.", "Sunlight (AM1.5G) offers 10.2 mA/cm² above the band gap of 2.22 eV, of which a film 500 nm thick on a mirror, with no reflection at its front, absorbs 7.9 by direct transitions. With only the radiative loss of a perfect absorber with that gap, a film's efficiency would be 14.0%. That is as uncertain as the absorption near the edge.", "The shift exceeds the gap that it corrects, so the strength of the absorption near the edge is uncertain. Where that absorption is strong, the index is uncertain too, even at long wavelengths. In a magnet one shift for all transitions is crude, and those within an ion's own shell, which colour many such crystals, are missing.", "The remaining notes are on the crystal's structure and ground state.", "The magnetic order is undecided, since the lowest states are too close to rank with confidence.", "The gap depends on the order: in r²SCAN+U and on the same k-points, another state, with opposed spins and no net moment, has a gap that is 0.10 eV wider.", "In our tests on oxides of tetravalent or pentavalent Cr, so narrow a gap in r²SCAN with a U was typically a quarter of HSE06's. So it may be several times too narrow, though the only one that we could set against measurement was too wide."]}, "run_times": {"this_property": ["HSE06 single point with band energies (44 atoms, 12 k-points, bands at 10 k-points, spin-polarised): 2.4 min on 32 vCPUs (Intel Xeon).", "r²SCAN+U single point with independent-particle optics (44 atoms, 96 k-points, 398 bands, k·p interpolation between the k-points, spin-polarised): 15 min on 16 vCPUs (Intel Xeon).", "r²SCAN+U single point with independent-particle optics (44 atoms, 96 k-points, 1 k-point for the optics, 137 empty bands, spin-polarised): 11 min on 16 vCPUs (Intel Xeon).", "Together these used 8.3 vCPU-hours."]}}